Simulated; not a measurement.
{"formula": "EuOs4B4", "space_group": "P4_2/n", "property": "magnetic moments under pressure", "method": {"name": "r²SCAN, from cells of slightly less and more volume with the shape and atoms relaxed, at 0 K", "program": "dft", "known_error": "In our tests of r²SCAN on three strongly magnetic metals, the net moment's fall with pressure was within 12% of the measured one in two of them, but three times too small in YFe₂, and in 29 crystals whose d ln m/d ln V was 1 or more, another meta-GGA found no magnetic order in half, and typically differed by a factor of two in the rest."}, "notes": ["The values leave out spin–orbit coupling.", "The remaining notes are on the crystal's structure and ground state.", "r²SCAN puts Eu's filled 4f levels too high, which narrows the gap of a compound of divalent Eu or closes it, and its volume can be 5% too small. It also binds trivalent Eu too weakly, by about 0.6 eV for each Eu atom beyond its usual error, in our test against measurement.", "r²SCAN can choose the wrong magnetic order in a metal."], "structure": {"origin_choice": 2, "cell": {"a": 7.567, "c": 3.997}, "sites": [["Eu", "2a", 0.25, 0.25, 0.25], ["Os", "8g", 0.1054, 0.6416, 0.1367], ["B", "8g", 0.0321, 0.9138, 0.1385]], "relaxed_in": "r²SCAN", "starting_structure": "a calculated one from the Materials Project"}, "values": {"log_moment_slope_with_log_volume": 0.24, "hydrostatic_bulk_modulus_GPa": 258}, "ground_state": {"method": "r²SCAN", "program": "dft", "energy_above_hull_meV_per_atom": 0, "magnetic_order": "ferromagnetic"}, "notes_on_the_results": {"notes": ["With 2% less and more volume (steps of 0.02 in ln V), and the shape and atoms relaxed, in the same magnetic order, the pressure changes by +5.38 and −4.93 GPa, which is a bulk modulus of 258 GPa. Each 1% of volume changes a by 0.38% and c by 0.23%.", "The integral of the spin density's size, which is 0.85 μB per atom, changes by −0.45% when squeezed and by +0.49% when stretched, so d ln m/d ln V is 0.24. The net moment changes by +0.012 and −0.014 μB per formula unit."]}, "run_times": {"this_property": ["r²SCAN relaxation in a fixed cell, 5 runs (18 atoms, 400 k-points, spin-polarised): from 28 s (2 steps) to 60 s (5 steps) on 16 vCPUs (AMD EPYC), summing to 3.7 min."]}}